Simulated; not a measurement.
{"formula": "IrGeAs", "space_group": "P2_1/c", "property": "plasma frequency and Fermi velocity", "method": {"name": "r²SCAN", "program": "The DFT code and BoltzTraP2 26.3.1", "known_error": "In our tests on 28 metals, its plasma frequencies missed the measured ones by 13% in the median and were mostly too high, most of all in the magnets Fe and FeSn, at 1.7 and 2.6 times the measured."}, "notes": ["BoltzTraP2 interpolated the bands from 2040 irreducible k-points. The sums over the Fermi surface are at 300 K, without spin–orbit coupling. The plasma frequency is Drude's, unscreened. All electrons are taken to have one mean free path λ, which isn't calculated. Correlations that make electrons heavier are left out."], "caution": "Some of these results are doubtful; see the notes after them.", "values": {"plasma_frequency_eV": 0.41, "rms_fermi_velocity_1e5_m_per_s": 2.12, "resistivity_times_mean_free_path_1e-16_ohm_m2": 683, "lowest_plasma_frequency_eV": 0.35, "highest_plasma_frequency_eV": 0.45, "resistivity_times_mean_free_path_along_best_axis_1e-16_ohm_m2": 613, "resistivity_times_mean_free_path_along_worst_axis_1e-16_ohm_m2": 815}, "structure": {"cell": {"a": 5.891, "b": 6.265, "c": 6.275, "beta": 117.96}, "sites": [["Ir", "4e", 0.2455, 0.0024, 0.4988], ["Ge", "4e", 0.3347, 0.6404, 0.6702], ["As", "4e", 0.168, 0.1262, 0.837]], "relaxed_in": "r²SCAN", "starting_structure": "a calculated one from the Alexandria database"}, "ground_state": {"method": "r²SCAN", "program": "dft", "energy_above_hull_meV_per_atom": 6, "magnetic_order": "none"}, "notes_on_the_results": {"notes": ["The plasma frequency is 0.45 eV along b, 0.41 normal to the ab plane and 0.35 along a, with a root mean square of 0.41. On their own k-mesh, these sums have 0.024 states per eV and atom at the Fermi level.", "The resistivity times λ is 613 × 10⁻¹⁶ Ω m² normal to the ab plane, 652 along b and 815 along a, with a harmonic mean of 683.", "In this method it has few carriers, whose number rests on a slight overlap of the bands, so these figures are only rough.", "The remaining notes are on the crystal's structure and ground state.", "The ground state's bands, in r²SCAN, touch or overlap only slightly, and that functional can close a real gap."]}, "run_times": {"this_property": ["r²SCAN single point with band energies, 8 runs (12 atoms, 240 k-points): from 19 s (bands at 320 k-points) to 45 s (bands at 1,020 k-points) on 16 vCPUs (AMD EPYC), summing to 4.0 min.", "BoltzTraP2, band interpolation and Boltzmann transport, 4 runs (12 atoms): from 3 s (4 bands, 120 irreducible k-points) to 21 s (6 bands, 2,040 irreducible k-points) on 4 vCPUs (AMD EPYC), summing to 33 s.", "Together these used 66 vCPU-minutes."]}}